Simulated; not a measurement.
{"formula": "CuBS2", "space_group": "P2_1", "property": "electric field gradients and quadrupole couplings", "method": {"name": "r²SCAN", "program": "dft", "known_error": "In our tests on 74 crystals, 83 quadrupole couplings of various elements lay typically 10% from the measured ones, and within 25% four times in five, though small ones can be far off."}, "notes": ["The gradients are for atoms at rest. Vzz is the tensor's principal value of largest size. A coupling is the size of eQVzz/h, for the isotope's tabulated quadrupole moment Q (Stone, IAEA, INDC(NDS)-0833, 2021). A site's number counts its element's sites in the structure's order.", "The remaining notes are on the crystal's structure and ground state.", "r²SCAN puts Cu's and Ag's filled d levels too high, so such a compound's gap is typically 0.6 to 1.1 eV too narrow, and can close."], "caution": "Some of these results are doubtful; see the notes after them.", "structure": {"cell": {"a": 3.927, "b": 4.74, "c": 6.786, "beta": 91.99}, "sites": [["Cu", "2a", 0.2232, 0, 0.1465], ["B", "2a", 0.0788, 0.1446, 0.63], ["S", "2a", 0.1968, 0.3287, 0.3977], ["S", "2a", 0.2686, 0.2554, 0.8613]], "relaxed_in": "r²SCAN", "starting_structure": "a calculated one from the Alexandria database"}, "values": {"sites": {"Cu": {"Vzz_1e21_V_per_m2": 3.8, "asymmetry": 0.84, "Vzz_axis": "towards a neighbouring S", "isotope": "63Cu", "quadrupole_coupling_size_MHz": 20.2, "highest_NQR_line_MHz": 11.2}, "B": {"Vzz_1e21_V_per_m2": 1.93, "asymmetry": 0.36, "isotope": "11B", "quadrupole_coupling_size_MHz": 1.9, "highest_NQR_line_MHz": 0.97}, "S1": {"Vzz_1e21_V_per_m2": -13.0, "asymmetry": 0.73, "isotope": "33S", "quadrupole_coupling_size_MHz": 21.8, "highest_NQR_line_MHz": 11.8}, "S2": {"Vzz_1e21_V_per_m2": -7.32, "asymmetry": 0.94, "isotope": "33S", "quadrupole_coupling_size_MHz": 12.3, "highest_NQR_line_MHz": 6.98}}}, "ground_state": {"method": "r²SCAN", "program": "dft", "energy_above_hull_meV_per_atom": 68, "magnetic_order": "none"}, "notes_on_the_results": {"notes": ["By Löwdin's projections, Cu's d orbitals hold 9.75 electrons, and dxy + dx²−y² − (dxz + dyz)/2 − dz² is +0.07, with z along the axis of Vzz. These counts move charge from anions to cations, so they compare only between sites with like neighbours, and to about 0.03 electron. A positive imbalance makes Vzz more positive, but uneven p orbitals, which aren't counted, often outweigh it.", "Where the asymmetry is near 1, Vzz's sign and axis say little.", "The remaining notes are on the crystal's structure and ground state.", "The crystal lies 68 meV per atom above another structure of this formula, one from the Materials Project in space group I-42d."]}, "run_times": {"this_property": ["r²SCAN single point with electric field gradients (8 atoms, 280 k-points): 9 s on 4 vCPUs (AMD EPYC).", "r²SCAN single point (8 atoms, 280 k-points): 12 s on 4 vCPUs (AMD EPYC).", "Together these used 84 vCPU-seconds."]}}